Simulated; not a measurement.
{"formula": "TiTaN", "space_group": "Pnma", "property": "band gap", "method": {"name": "HSE06, without phonons or spin–orbit coupling, but for the values that name the coupling", "program": "dft", "known_error": "In our tests HSE06 closed several narrow gaps, of up to 0.3 eV, and an optical one of 0.75 eV. A zero can also be false where the real crystal has a lower symmetry."}, "notes": ["The calculation keeps the crystal's symmetry, so it could miss a gap that needs orbitals or charges to order, or atoms to pair."], "structure": {"cell": {"a": 11.651, "b": 4.411, "c": 2.98}, "sites": [["Ti", "4c", 0.1885, 0.25, 0.1232], ["Ta", "4c", 0.4399, 0.25, 0.1385], ["N", "4c", 0.309, 0.25, 0.6349]], "relaxed_in": "r²SCAN", "starting_structure": "a calculated one from the Alexandria database"}, "values": {"band_gap_eV": 0.0, "band_gap_with_spin_orbit_eV": 0.0}, "ground_state": {"method": "r²SCAN", "program": "dft", "energy_above_hull_meV_per_atom": 55, "band_gap_eV": 0.0, "band_gap_with_spin_orbit_eV": 0.0, "magnetic_order": "none"}, "notes_on_the_results": {"notes": ["When HSE06 is made self-consistent with spin–orbit coupling, there is still no gap."]}, "run_times": {"this_property": ["HSE06 single point with band energies (12 atoms, 108 k-points, bands at 10 k-points): 2.7 min on 16 vCPUs (AMD EPYC).", "HSE06 single point (12 atoms, 108 k-points): 48 s on 16 vCPUs (AMD EPYC).", "r²SCAN+SOC single point with band energies (12 atoms, 160 k-points, with a search for the band edges over many further k-points): 33 s on 16 vCPUs (AMD EPYC).", "HSE06+SOC single point with band energies (12 atoms, 108 k-points, bands at 4 k-points): 6.8 min on 32 vCPUs (AMD EPYC).", "Together these used 4.7 vCPU-hours."]}}